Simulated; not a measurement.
{"step": "Al(CH2CHCH2)(N(CH3)2)* → Al(N(CH3)2)* + CH2CHCH2*", "face": "CoAl(110)", "about": "Part of a network of reactions for the thermal atomic layer deposition of CoAl on itself. The slab was cut from the crystal at rev-vdW-DF2's lattice (a = 2.839 Å), and is 6.2 Å thick, with its lowest 50% of atoms held and Al and Co outermost. It's the face that NiAl and RhAl have lowest in rev-vdW-DF2, and its surface energy is 5% above that of CoAl's own lowest, (210), at the middle of the film's range of chemical potentials. In rev-vdW-DF2's tests of this slab with Cl, CO and an adatom, a finer k-mesh than the energies' moved an energy of adsorption by up to 0.02 eV (0.8%), a wider cell (where the site was the same) by 0.006 eV (0.3%), and more held layers by 0.04 eV (1.9%), where the percentages are of those energies' mean size. The clean slab has no moment in rev-vdW-DF2, but r²SCAN+rVV10 has a magnetic state that is 41 meV an atom lower, which isn't used.", "method": "Plane-wave PAW DFT in our DFT code. rev-vdW-DF2 made the structures and vibrations, from starts that learned potentials proposed, and r²SCAN+rVV10, optB88-vdW and RPBE are single points on those structures. optB88-vdW is close kin to rev-vdW-DF2, so their agreement shows little, and RPBE has no dispersion, so it binds large fragments too weakly. A star marks what is adsorbed. Each fragment is alone in its cell on a clean face, where a film that grows is crowded and rough. Energies are electronic, with no zero-point energy unless they say so. The slab is Al32Co32, with its lowest 32 atoms held, in a cell of 0.91 nm² by 25 Å, with a dipole correction. Its k-mesh is 2×2 shifted for structures and 3×3 shifted for energies, which are extrapolated from a Gaussian smearing of 0.2 eV. Each energy had a search for lower electronic states. rev-vdW-DF2's also tested for a magnet, and the other methods have spin only where it found one. Wavenumbers are with the slab held still, so by the reduced mass the stretch of a bond to one of its atoms is too low, by up to about half where that atom is much the lighter. Reactants and products are each at their lowest found, and apart, from runs that aren't among those timed here. Atoms count as bonded within 1.22 times the sum of their covalent radii plus 0.1 Å, and hollows of different stacking aren't told apart.", "search": "The learned potential PET-MAD began 32 scans, and refined the lowest, which it also tried at 24 other places. Another learned potential climbed from 32 copies of the lowest tops. DFT tried 3 of the lowest paths, and a lower one may exist. Moves between sites and conformers are taken to be faster than the step. One calculator jumped between all these structures, which is the likely cause of any warning on its trajectory's energy.", "known_errors": ["Against 15 barriers of small molecules on Ru, Rh, Ir and NiAl, derived from measurements (three are those of functionals that match molecular beams, one of them RPBE), the mean absolute error was 0.41 eV (46% of the mean size) in rev-vdW-DF2, 0.50 (55%) in r²SCAN+rVV10, 0.35 (39%) in optB88-vdW and 0.16 (18%) in RPBE. On average rev-vdW-DF2 put the 7 from the gas 0.56 eV (77%) too low, the 5 splittings on the surface 0.29 eV (31%) too low and the 3 recombinations 0.28 eV (22%) too high. In rev-vdW-DF2, 29 differences between them of over 0.2 eV (0.87 on average) were 58% off, and 86% had the right sign. So rev-vdW-DF2 missed our pass mark (0.2 eV and 25%, with differences under 50% off and 85% right in sign). RPBE met it. Trends between faces are barely tested. No measured case had a halogen, a precursor or a large ligand, or was on Mo or a silicide.", "In all 26 whole reactions that were checked against tabulated enthalpies (of metal halides, carbonyls and RuO₄), all four methods put the way from the gaseous precursor to the film too far uphill, by a mean 1.6 to 1.9 eV a molecule (47% to 57% of the mean size). Their spread doesn't show this error, and how it's shared among the steps is unknown.", "A random 162 steps were searched again on PET-MAD alone, about three times as hard and from another seed. In rev-vdW-DF2 its top was over 0.1 eV lower (about 14% of a typical barrier) in 24, and that much higher in 11. Only 10 of the lower ones were converged saddles that lead to the products, and those were at most 0.5 eV lower.", "As a test of the program alone, VASP made r²SCAN+rVV10 single points on the same structures for 1099 steps of smaller fragments without spin. Its barriers differed from our DFT code's by a mean 0.004 eV (0.6% of their mean size), and by at most 0.03."], "outcome": "The top is a saddle that was converged on DFT's forces, with a negative curvature along its mode. DFT relaxations from its two sides gave the structures before and after it. Those could stop at 0.05 eV/Å, so either may be a shelf and no true minimum.", "top_above_the_reactants_eV": {"rev-vdW-DF2": 0.21, "r²SCAN+rVV10": 0.14, "optB88-vdW": 0.28, "RPBE": -0.01, "range": "0.29 eV, 181% of their mean size (0.14 eV without RPBE)"}, "reaction_energy_eV": {"rev-vdW-DF2": -0.28, "r²SCAN+rVV10": -0.32, "optB88-vdW": -0.24, "RPBE": -0.66, "range": "0.42 eV, 112% of their mean size (0.08 eV without RPBE)", "signs": "agree"}, "rates": {"about": "By transition-state theory, at kT/h over the highest in free energy of the top and the two sides, with no tunnelling, diffusion or count of equivalent paths. Where two fragments meet, a constant is per site, and is to be multiplied by both coverages. The adsorbate's atoms vibrate harmonically on a rigid slab, with imaginary modes and those under 50 cm⁻¹ raised to that, which understates the entropy of what is loosely bound.", "°C": [200, 300, 400], "forward": {"rev-vdW-DF2_zero_point_change_to_the_top_eV": -0.01, "rev-vdW-DF2_prefactor_over_the_top_at_300_°C_per_s": "9.5e+13", "log10_rate_constant_per_s": {"rev-vdW-DF2": [11.8, 12.3, 12.6], "r²SCAN+rVV10": [12.6, 12.9, 13.1], "optB88-vdW": [11.0, 11.6, 12.0], "RPBE": [13.0, 13.1, 13.1], "range": [2.0, 1.5, 1.1], "range_without_RPBE": [1.6, 1.3, 1.1]}}, "backward": {"rev-vdW-DF2_zero_point_change_to_the_top_eV": -0.04, "rev-vdW-DF2_prefactor_over_the_top_at_300_°C_per_s": "1.2e+12", "log10_rate_constant_per_s": {"rev-vdW-DF2": [7.3, 8.2, 8.8], "r²SCAN+rVV10": [7.6, 8.4, 8.9], "optB88-vdW": [6.9, 7.9, 8.5], "RPBE": [4.5, 5.6, 6.5], "range": [3.1, 2.8, 2.4], "range_without_RPBE": [0.7, 0.5, 0.4]}}}, "in_rev-vdW-DF2": {"apart": {"Al(CH2CHCH2)(N(CH3)2)*": "Al to 2 Al and 1 Co; C to 1 Al and 2 Co; H to 1 Co; C to 1 Co; N to 1 Al", "Al(N(CH3)2)*": "Al to 2 Al and 2 Co", "CH2CHCH2*": "C to 1 Co (×3)"}, "along_the_path": {"before": {"eV_against_the_top_on_the_structures_mesh": -0.19, "parting_Al1–C7_Å": 2.28, "bonded": "Al to 2 Al and 2 Co; C to 1 Co (×3)"}, "top": {"eV_against_the_top_on_the_structures_mesh": 0.0, "parting_Al1–C7_Å": 3.28, "bonded": "Al to 2 Al and 2 Co; C to 1 Al and 1 Co (×2); C to 1 Co"}, "after": {"eV_against_the_top_on_the_structures_mesh": -0.45, "parting_Al1–C7_Å": 4.33, "bonded": "Al to 2 Al and 2 Co; C to 1 Co (×3)"}}, "at_the_top": {"bonds_to_the_slab_Å": {"Al1–Co(s)": [2.22, 2.58], "Al1–Al(s)": [2.77, 2.84], "C2–Co(s)": [2.11], "C2–Al(s)": [2.36], "C5–Co(s)": [1.97], "C7–Co(s)": [2.29], "C7–Al(s)": [2.43]}, "own_bonds_Å": {"C2–C5": 1.45, "C5–C7": 1.47, "Al1–N14": 1.79, "C10–N14": 1.45, "N14–C15": 1.45}, "bader_charge_e": -0.02, "bader_charges_e": {"Al1": 1.56, "C2": -0.4, "C5": -0.13, "C7": -0.35, "C10": 0.35, "N14": -1.42, "C15": 0.35}, "work_function_eV": {"clean": 5.0, "with_it": 3.97}, "d_band_centre_of_the_bonded_atoms_when_clean_eV": -0.72, "largest_move_of_a_slab_atom_Å": 0.26, "wavenumbers_cm-1": "57i 35 52 66 104 127 138 176 186 200 239 243 266 284 318 381 427 540 555 652 732 847 904 941 973 1011 1021 1056 1075 1122 1123 1157 1172 1260 1320 1372 1378 1398 1419 1423 1427 1449 1468 2835 2841 2856 2864 2887 2898 2905 2965 2974 2995 3013", "structure_Å": "Al1 0.00 0.00 1.79; C2 3.81 4.35 1.69; H3 4.66 3.75 2.08; H4 3.91 5.40 2.02; C5 2.51 3.74 1.88; H6 1.71 4.32 2.37; C7 2.36 2.28 1.83; H8 1.56 1.89 2.47; H9 3.29 1.75 2.12; C10 0.35 -0.95 4.45; H11 -0.51 -1.19 5.12; H12 0.58 -1.85 3.87; H13 1.22 -0.73 5.10; N14 0.04 0.16 3.57; C15 -0.29 1.38 4.29; H16 0.56 1.73 4.92; H17 -1.16 1.24 4.95; H18 -0.54 2.20 3.59; Al(s) 1.96 -0.89 -0.06; Al(s) -1.40 1.50 -0.07; Co(s) -0.53 -0.87 -0.18; Co(s) 1.15 1.52 0.05; Al(s) 5.25 3.72 -0.08; Co(s) 2.76 3.83 -0.07; Al(s) 3.60 1.40 -0.06"}}, "run_times": ["a search for a fragment's poses with the learned potential PET-MAD (82 atoms): 943 s on 16 vCPUs (Intel Xeon).", "a search for a step's saddles with the learned potential PET-MAD (82 atoms): 1,100 s on 16 vCPUs (AMD EPYC).", "rev-vdW-DF2 search for a saddle and its ends in our DFT code, with the learned potential PET-MAD choosing the steps (82 atoms): 550 s on 16 vCPUs (AMD EPYC).", "rev-vdW-DF2 relaxation of a slab in our DFT code (64 atoms): 17 s on 16 vCPUs (AMD EPYC).", "rev-vdW-DF2 single point on a slab in our DFT code, with a search for lower electronic states, 3 runs (64 to 82 atoms): 11 to 349 s each on 16 vCPUs (AMD EPYC).", "r²SCAN+rVV10 single point on a slab in our DFT code, with a search for lower electronic states, 2 runs (64 to 82 atoms): 66 to 250 s each on 16 vCPUs (AMD EPYC, Intel Xeon).", "optB88-vdW single point on a slab in our DFT code, with a search for lower electronic states, 2 runs (64 to 82 atoms): 23 to 47 s each on 16 vCPUs (AMD EPYC, Intel Xeon).", "RPBE single point on a slab in our DFT code, with a search for lower electronic states, 2 runs (64 to 82 atoms): 18 to 38 s each on 16 vCPUs (AMD EPYC, Intel Xeon).", "searches for saddles and their ends with a learned potential, and not DFT (82 atoms): 9 s on one shared H100.", "rev-vdW-DF2 force constants of an adsorbate by finite differences in our DFT code, 3 runs (82 atoms): 387 to 923 s each on 16 vCPUs (AMD EPYC, Intel Xeon)."]}